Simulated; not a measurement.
{"formula": "Y6P5", "space_group": "C2/m", "property": "plasma frequency and Fermi velocity", "method": {"name": "r²SCAN", "program": "The DFT code and BoltzTraP2 26.3.1", "known_error": "In our tests on 28 metals, its plasma frequencies missed the measured ones by 13% in the median and were mostly too high, most of all in the magnets Fe and FeSn, at 1.7 and 2.6 times the measured."}, "notes": ["BoltzTraP2 interpolated the bands from 222 irreducible k-points. The sums over the Fermi surface are at 300 K, without spin–orbit coupling. The plasma frequency is Drude's, unscreened. All electrons are taken to have one mean free path λ, which isn't calculated. Correlations that make electrons heavier are left out."], "structure": {"cell": {"a": 6.915, "b": 11.961, "c": 6.917, "beta": 109.46}, "sites": [["Y", "4i", 0.2438, 0, 0.7553], ["Y", "8j", 0.245, 0.1705, 0.2472], ["P", "2a", 0, 0, 0], ["P", "4g", 0, 0.3342, 0], ["P", "4h", 0, 0.1667, 0.5]], "relaxed_in": "r²SCAN", "starting_structure": "a calculated one from the Alexandria database"}, "values": {"plasma_frequency_eV": 2.51, "rms_fermi_velocity_1e5_m_per_s": 4.96, "resistivity_times_mean_free_path_1e-16_ohm_m2": 40.2, "lowest_plasma_frequency_eV": 2.37, "highest_plasma_frequency_eV": 2.67, "resistivity_times_mean_free_path_along_best_axis_1e-16_ohm_m2": 35.4, "resistivity_times_mean_free_path_along_worst_axis_1e-16_ohm_m2": 44.6}, "ground_state": {"method": "r²SCAN", "program": "dft", "energy_above_hull_meV_per_atom": 0, "magnetic_order": "none"}, "notes_on_the_results": {"notes": ["The plasma frequency is 2.67 eV at 8° from the normal to the bc plane, 2.47 along b and 2.37 at 8° from c, with a root mean square of 2.51. On their own k-mesh, these sums have 0.24 states per eV and atom at the Fermi level.", "The resistivity times λ is 35.4 × 10⁻¹⁶ Ω m² at 13° from the normal to the bc plane, 41.7 along b and 44.6 at 13° from c, with a harmonic mean of 40.2."]}, "run_times": {"this_property": ["r²SCAN single point with band energies, 3 runs (11 atoms, 192 k-points): from 11 s (bands at 84 k-points) to 19 s (bands at 320 k-points) on 16 vCPUs (AMD EPYC), summing to 45 s.", "BoltzTraP2, band interpolation and Boltzmann transport, 2 runs (11 atoms, 4 bands): 3 s (84 irreducible k-points) and 3 s (222 irreducible k-points) on 4 vCPUs (Intel Xeon).", "Together these used 12 vCPU-minutes."]}}